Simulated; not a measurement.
{"material": "amorphous SiO₂/largely crystalline HfO₂ with an oxide layer of 75% Ge and 25% Pm", "family": "dipole layers between amorphous silica and largely crystalline hafnia", "design": {"dopant": "Ge", "codopant": "Pm", "share": 25}, "added_cations_1e14_per_cm2": {"Ge": 5.44, "Pm": 1.81}, "method": "Learned potentials made this structure. NEP89 quenched the two films, and PET-MAD relaxed them, and then, with every mass set to 25 u, melted the middle of the stack at 5000 K, held it at 3200 K for 4.5 ps, cooled it to 1400 K in 9 ps and then to 100 K, and relaxed it. r²SCAN in our DFT code at 500 eV (PAW, Γ point, dipole correction) then relaxed it for up to 12 steps, towards 0.12 eV/Å. Atoms tagged 0 stayed where the potentials put them, and those tagged 2 moved as one body. The undoped stacks' and crystalline oxides' values were calculated beforehand in our DFT code, with the same PAW files. A threshold shift is the vacuum step of a blank, which is the same stack with a layer of HfO₂, less this stack's. The learned potential is poor for open 4f shells, so it melted La in place of Pm, and only the DFT relaxation tells the two apart. There Pm is trivalent, with its 4f electrons held in the core, so their levels are left out of the gap.", "check_against_measurements": "This method missed its check: for six elements, differences between mean shifts were 0.32 V off, where 0.25 was allowed and predicting no change gives 0.44. That supports a large change's direction, and not its size. The other quantities are unchecked. No measured shift was compared for Ge. No measured shift was compared for Pm.", "limits": "There is no silicon channel, gate metal or fixed charge, and the layer was put at the interface by hand. The potentials have no explicit long-range electrostatics. PET-MAD's energies favour large dipoles more than r²SCAN's do, so it probably exaggerates differences between layers. The slab's free faces can set its gap. The melt's height is fixed by an assumed volume for each oxide, which the added thickness mostly repeats.", "note": "This is one small glass. Its step scatters from glass to glass by 0.6 to 1.2 V, depending on the layer, so only the mean of many is a prediction. A state's shares are as our DFT code divides it among the atoms, and another division would give other shares.", "caution": "Some of these results are doubtful; see the notes after them.", "zero_of_the_shifts": "The blank only adds HfO₂ to HfO₂, which should shift nothing, yet its vacuum step lies 0.26 ± 0.05 V from that of the stack with no layer, for an unknown cause. So the zero of these shifts is unsure by about that much, and those from the blank were mostly more negative than the measured ones. This layer's mean shift is negative from the blank and positive from the stack with no layer, so the calculation doesn't show which way it moves a threshold.", "threshold_shift_of_all_cells_V": {"mean": -0.128, "standard_error": 0.075, "cells": 126, "mean_from_the_stack_with_no_layer": 0.147}, "r2SCAN": {"vacuum_step_hafnia_less_silica_eV": -2.676, "slab_gap_eV": 3.419, "highest_filled_state_shares": {"Si": 0.02, "O": 0.95, "Hf": 0.0, "Ge": 0.01, "Pm": 0.01}, "lowest_empty_state_shares": {"Si": 0.0, "O": 0.48, "Hf": 0.47, "Ge": 0.05, "Pm": 0.0}, "threshold_shift_V": 1.258, "largest_force_left_eV_per_angstrom": 0.623, "dopants": {"Ge": {"effective_coordination_number": 4.06, "oxygen_bond_angstrom": 1.762, "share_of_its_oxygens_on_Si": 0.24, "share_of_its_oxygens_on_Hf": 0.52}, "Pm": {"effective_coordination_number": 4.58, "oxygen_bond_angstrom": 2.347, "share_of_its_oxygens_on_Si": 0.4, "share_of_its_oxygens_on_Hf": 0.4}}, "Si_O_Si_bridges": 44, "oxygens_on_one_Si": 9, "O_O_bonds": 0}, "structure_from_the_learned_potentials": {"cell_angstrom": [10.5, 10.5, 29.0], "elements": "Si O O Si Si Si Si O O Si Si O Si O O O O O O Si O O Si O O O O Si O Si O Si O O O O O O Si O O O Si O Si O Si Si O Si O Si Si O O Si O O O O O O O Si O Si O O O O O O O O O Hf Hf Hf O O O Hf O Hf O Hf O Hf Hf Hf O O O Hf O O Hf Hf O O Hf Hf O O O Hf O O Hf O O Hf O O O O O Hf Hf O O Hf O O Hf O O Hf Hf O O O O O O O O O O O Hf O O O O O O Ge Ge Ge O O Ge Ge O O Pm O O O Ge O O O Pm O O", "tags": "00011000001101010111011001100101111101110100111110001101111001001010101012121222221222212211211211212121112211121121212211221222211121121121112211111111111111111111111", "positions_angstrom": [[0.76, 0.581, 5.784], [4.452, 4.374, 7.95], [8.65, 3.185, 6.673], [1.961, 3.919, 11.548], [9.794, 5.123, 10.299], [4.683, 7.5, 6.483], [5.706, 1.906, 5.876], [0.191, 9.733, 6.49], [2.17, 0.05, 5.131], [8.631, 1.666, 6.084], [5.82, 6.86, 10.31], [4.232, 6.739, 10.094], [9.533, 9.768, 7.633], [8.307, 7.648, 12.492], [4.379, 6.017, 5.87], [0.814, 4.997, 10.892], [1.183, 1.844, 6.709], [1.947, 10.396, 10.722], [8.7, 4.486, 11.33], [7.401, 1.573, 12.311], [5.341, 3.475, 5.612], [5.832, 10.139, 9.091], [7.246, 4.596, 12.027], [3.704, 10.429, 7.386], [3.813, 7.754, 7.839], [3.709, 1.186, 12.301], [9.397, 6.715, 10.22], [9.352, 4.511, 7.277], [2.787, 3.875, 5.973], [7.298, 6.99, 13.602], [4.206, 8.718, 5.493], [8.981, 7.767, 16.006], [10.427, 9.852, 9.0], [9.798, 9.026, 15.489], [3.549, 10.18, 17.663], [6.625, 0.481, 11.423], [7.197, 1.58, 5.333], [5.911, 8.338, 10.998], [3.144, 4.438, 8.964], [6.248, 5.552, 11.178], [8.646, 0.603, 7.326], [3.3, 4.222, 10.533], [1.56, 3.396, 6.92], [2.054, 3.38, 8.466], [3.036, 7.176, 9.091], [0.596, 3.692, 12.923], [9.058, 8.055, 11.1], [2.869, 1.201, 10.934], [1.882, 8.127, 9.622], [7.62, 7.162, 7.632], [9.89, 1.242, 5.09], [4.726, 0.668, 8.416], [6.616, 9.687, 10.441], [1.728, 2.36, 11.106], [8.622, 8.436, 7.629], [0.934, 9.317, 10.156], [6.875, 6.836, 9.058], [3.869, 1.329, 9.623], [8.943, 1.778, 11.845], [9.582, 4.357, 8.873], [0.354, 4.46, 6.641], [0.0, 8.737, 11.375], [4.675, 0.869, 5.156], [4.265, 4.461, 6.325], [8.952, 3.179, 14.331], [3.661, 10.243, 5.761], [2.345, 5.816, 8.621], [8.454, 5.859, 7.048], [0.075, 0.926, 13.882], [5.608, 1.663, 7.493], [7.408, 5.372, 13.452], [6.298, 7.531, 6.745], [5.198, 4.868, 20.37], [6.578, 1.555, 23.907], [1.622, 5.294, 16.49], [5.14, 1.554, 22.381], [2.678, 1.82, 17.465], [10.396, 5.049, 22.377], [6.252, 10.302, 22.094], [9.023, 5.048, 23.845], [3.727, 6.809, 21.902], [10.39, 1.553, 22.378], [3.353, 6.471, 18.724], [5.138, 8.555, 22.387], [3.725, 10.307, 21.899], [7.726, 10.302, 23.479], [8.985, 3.293, 21.894], [1.764, 6.962, 19.859], [7.728, 6.801, 23.48], [7.729, 3.298, 23.477], [1.214, 5.045, 20.365], [9.321, 1.375, 16.4], [3.767, 8.559, 23.859], [3.629, 5.024, 17.083], [7.388, 6.129, 19.434], [8.978, 6.803, 21.895], [4.037, 10.163, 19.645], [7.394, 0.209, 19.86], [1.326, 8.554, 23.906], [2.026, 9.172, 15.447], [2.476, 6.803, 23.484], [5.675, 3.266, 19.128], [6.261, 3.302, 22.086], [5.52, 4.967, 17.903], [10.488, 8.468, 20.266], [1.91, 3.191, 20.088], [1.012, 3.301, 22.086], [6.584, 5.049, 23.907], [9.577, 2.236, 18.283], [7.7, 7.476, 15.073], [4.808, 1.877, 17.865], [2.477, 3.301, 23.481], [3.452, 3.273, 16.269], [2.336, 8.986, 19.783], [1.005, 6.803, 22.093], [5.404, 1.302, 20.273], [1.003, 10.304, 22.093], [0.551, 0.077, 15.598], [2.473, 10.304, 23.483], [9.019, 8.553, 23.85], [6.719, 2.154, 16.17], [8.778, 7.475, 19.414], [3.768, 1.554, 23.856], [3.734, 3.3, 21.898], [5.487, 6.525, 19.403], [6.253, 6.804, 22.096], [1.332, 5.051, 23.907], [10.39, 8.554, 22.379], [5.145, 5.051, 22.383], [1.093, 2.956, 18.213], [2.836, 4.293, 12.93], [8.521, 7.919, 17.53], [8.975, 10.304, 21.893], [7.589, 8.81, 20.128], [2.24, 1.286, 15.585], [6.579, 8.552, 23.91], [0.175, 1.804, 20.25], [6.374, 10.251, 18.133], [1.326, 1.557, 23.908], [7.582, 2.395, 19.034], [0.741, 10.365, 19.604], [0.224, 6.634, 18.537], [3.772, 5.052, 23.852], [9.019, 1.548, 23.852], [6.659, 3.069, 12.268], [4.483, 7.994, 15.975], [7.37, 1.007, 13.861], [0.03, 5.447, 17.215], [3.602, 9.502, 16.023], [4.368, 7.027, 14.463], [0.889, 0.404, 17.694], [5.74, 7.396, 13.458], [8.141, 1.91, 15.181], [10.034, 2.372, 13.105], [2.55, 1.125, 19.677], [9.418, 4.197, 17.644], [3.895, 2.508, 14.064], [8.159, 9.162, 10.304], [9.191, 0.262, 19.045], [4.869, 0.212, 15.49], [5.796, 0.821, 16.88], [9.91, 6.394, 15.827], [3.467, 3.578, 18.883], [4.997, 8.462, 20.178], [1.33, 5.778, 14.047], [2.892, 7.217, 13.605], [4.276, 5.451, 15.22]]}, "structure_after_r2SCAN": {"cell_angstrom": [10.5, 10.5, 29.0], "elements": "Si O O Si Si Si Si O O Si Si O Si O O O O O O Si O O Si O O O O Si O Si O Si O O O O O O Si O O O Si O Si O Si Si O Si O Si Si O O Si O O O O O O O Si O Si O O O O O O O O O Hf Hf Hf O O O Hf O Hf O Hf O Hf Hf Hf O O O Hf O O Hf Hf O O Hf Hf O O O Hf O O Hf O O Hf O O O O O Hf Hf O O Hf O O Hf O O Hf Hf O O O O O O O O O O O Hf O O O O O O Ge Ge Ge O O Ge Ge O O Pm O O O Ge O O O Pm O O", "tags": "00011000001101010111011001100101111101110100111110001101111001001010101012121222221222212211211211212121112211121121212211221222211121121121112211111111111111111111111", "positions_angstrom": [[0.76, 0.581, 5.784], [4.452, 4.374, 7.95], [8.65, 3.185, 6.673], [2.026, 3.96, 11.563], [9.855, 5.138, 10.274], [4.683, 7.5, 6.483], [5.706, 1.906, 5.876], [0.191, 9.733, 6.49], [2.17, 0.05, 5.131], [8.631, 1.666, 6.084], [5.851, 6.874, 10.319], [4.264, 6.739, 10.1], [9.533, 9.768, 7.633], [8.316, 7.636, 12.431], [4.379, 6.017, 5.87], [0.883, 4.977, 10.806], [1.183, 1.844, 6.709], [1.931, 10.431, 10.737], [8.776, 4.511, 11.335], [7.548, 1.594, 12.273], [5.341, 3.475, 5.612], [5.832, 10.155, 9.105], [7.318, 4.615, 12.016], [3.704, 10.429, 7.386], [3.813, 7.754, 7.839], [3.751, 1.173, 12.29], [9.46, 6.727, 10.181], [9.352, 4.511, 7.277], [2.787, 3.875, 5.973], [7.312, 6.994, 13.548], [4.206, 8.718, 5.493], [9.019, 7.903, 15.871], [10.44, 9.855, 8.992], [9.75, 9.208, 15.315], [3.724, 10.388, 17.587], [6.758, 0.504, 11.402], [7.197, 1.58, 5.333], [5.929, 8.362, 11.002], [3.145, 4.442, 8.958], [6.307, 5.558, 11.171], [8.646, 0.603, 7.326], [3.339, 4.221, 10.525], [1.56, 3.396, 6.92], [2.054, 3.38, 8.466], [3.059, 7.183, 9.107], [0.704, 3.881, 12.906], [9.084, 8.057, 11.056], [2.88, 1.209, 10.94], [1.921, 8.148, 9.65], [7.62, 7.162, 7.632], [9.89, 1.242, 5.09], [4.726, 0.668, 8.416], [6.648, 9.696, 10.428], [1.755, 2.382, 11.193], [8.622, 8.436, 7.629], [0.949, 9.332, 10.151], [6.896, 6.85, 9.066], [3.863, 1.337, 9.621], [9.096, 1.826, 11.819], [9.582, 4.357, 8.873], [0.354, 4.46, 6.641], [-0.001, 8.774, 11.364], [4.675, 0.869, 5.156], [4.265, 4.461, 6.325], [9.091, 3.294, 14.258], [3.661, 10.243, 5.761], [2.358, 5.828, 8.634], [8.454, 5.859, 7.048], [0.335, 1.141, 13.866], [5.608, 1.663, 7.493], [7.463, 5.375, 13.449], [6.298, 7.531, 6.745], [5.255, 5.008, 20.293], [6.639, 1.7, 23.83], [1.619, 5.389, 16.556], [5.201, 1.699, 22.304], [2.778, 1.957, 17.392], [10.456, 5.194, 22.3], [6.313, 10.448, 22.017], [9.084, 5.193, 23.768], [3.787, 6.954, 21.825], [10.451, 1.699, 22.301], [3.373, 6.617, 18.65], [5.198, 8.7, 22.31], [3.785, 10.452, 21.822], [7.786, 10.448, 23.402], [9.045, 3.439, 21.817], [1.779, 7.109, 19.763], [7.789, 6.947, 23.402], [7.79, 3.444, 23.4], [1.262, 5.188, 20.294], [9.467, 1.495, 16.33], [3.828, 8.704, 23.782], [3.619, 5.125, 17.059], [7.41, 6.312, 19.318], [9.039, 6.949, 21.818], [4.087, 10.286, 19.566], [7.462, 0.37, 19.747], [1.387, 8.699, 23.829], [2.005, 9.166, 15.544], [2.536, 6.949, 23.407], [5.776, 3.416, 19.043], [6.322, 3.447, 22.009], [5.541, 5.11, 17.819], [10.548, 8.621, 20.186], [1.949, 3.328, 19.998], [1.073, 3.447, 22.009], [6.645, 5.195, 23.83], [9.639, 2.386, 18.189], [7.719, 7.532, 15.005], [4.927, 2.14, 17.695], [2.538, 3.447, 23.403], [3.327, 3.415, 16.099], [2.398, 9.126, 19.683], [1.065, 6.949, 22.016], [5.456, 1.461, 20.178], [1.063, 10.45, 22.016], [0.612, 0.12, 15.528], [2.534, 10.45, 23.406], [9.08, 8.699, 23.772], [6.913, 2.36, 16.125], [8.813, 7.637, 19.302], [3.829, 1.699, 23.778], [3.794, 3.445, 21.821], [5.502, 6.659, 19.312], [6.314, 6.95, 22.018], [1.392, 5.196, 23.829], [10.45, 8.7, 22.302], [5.205, 5.196, 22.305], [1.148, 3.062, 18.132], [3.001, 4.248, 12.94], [8.609, 8.07, 17.417], [9.036, 10.45, 21.815], [7.664, 8.986, 20.048], [2.56, 1.107, 15.523], [6.64, 8.698, 23.832], [0.24, 1.949, 20.182], [6.502, 10.46, 18.021], [1.387, 1.702, 23.831], [7.66, 2.553, 18.994], [0.806, 10.514, 19.508], [0.226, 6.765, 18.495], [3.833, 5.198, 23.774], [9.079, 1.694, 23.775], [6.761, 3.071, 12.271], [4.606, 8.454, 15.676], [7.556, 1.046, 13.834], [0.004, 5.617, 17.142], [3.584, 9.875, 15.852], [4.317, 7.339, 14.34], [1.007, 0.52, 17.605], [5.754, 7.342, 13.374], [8.288, 2.03, 15.103], [10.18, 2.514, 13.034], [2.626, 1.275, 19.6], [9.442, 4.334, 17.568], [4.058, 2.477, 13.982], [8.173, 9.146, 10.249], [9.274, 0.418, 18.954], [5.008, 0.519, 15.373], [5.933, 1.03, 16.768], [10.011, 6.57, 15.728], [3.504, 3.698, 18.797], [5.069, 8.607, 20.104], [1.698, 5.713, 14.184], [2.87, 7.4, 13.418], [4.003, 5.842, 15.262]]}, "notes_on_the_results": {"known_limit": "Where our DFT code holds a lanthanide's 4f shell in the core, it uses pslibrary's PAW files with an added f projector. That projector was set by agreement with VASP, so a repeat in VASP isn't wholly independent. "}, "run_times": ["melt and quench of 2 cells with the learned potential PET-MAD, 64 runs (167 atoms): 2,065 to 4,726 s each on 4 vCPUs (AMD EPYC, Intel Xeon).", "r²SCAN relaxation in our DFT code, 127 runs (167 atoms): 105 to 1,175 s each on 16 vCPUs (AMD EPYC, Intel Xeon).", "HSE06 single point in our DFT code, 4 runs (167 atoms): 451 to 855 s each on 16 vCPUs (AMD EPYC)."]}